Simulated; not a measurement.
{"formula": "In7GaO12", "space_group": "C2/c", "property": "point defect", "of": {"defect": "N on O's site", "site": ["O", "8f", 0.098, 0.1341, 0.7419]}, "method": {"name": "HSE06 supercell at one k-point, with the atoms held where r²SCAN left them after a search in PBEsol, and corrected for its size", "program": "VASP 6.6.1, with our DFT code for the band gap and the permittivities, and pydefect 0.10.1 for the correction", "known_error": "Only two deep acceptors' levels were checked, which were 0.06 and 0.13 eV deeper than measured."}, "notes": ["The remaining notes are on the crystal's structure and ground state.", "The gap of an oxide of Zn, Cd, In or tetravalent Sn in r²SCAN is often half the real one."], "caution": "Some of these results are doubtful; see the notes after them.", "values": {"host_band_gap_eV": 2.66, "stable_charges": null, "transition_levels": [{"charges": "+3/+2", "above_valence_band_eV": 1.25, "below_conduction_band_eV": 1.41}, {"charges": "+2/0", "above_valence_band_eV": null, "below_conduction_band_eV": null}, {"charges": "0/-1", "above_valence_band_eV": 1.81, "below_conduction_band_eV": 0.85}]}, "structure": {"cell": {"a": 14.171, "b": 10.045, "c": 10.043, "beta": 134.84}, "sites": [["In", "4a", 0, 0, 0], ["In", "4e", 0, 0.2204, 0.25], ["In", "4e", 0, 0.7093, 0.25], ["In", "8f", 0.2148, 0.2512, 0.7178], ["In", "8f", 0.2446, 0.4973, 0.5299], ["Ga", "4b", 0, 0.5, 0], ["O", "8f", 0.0841, 0.3729, 0.4545], ["O", "8f", 0.098, 0.1341, 0.7419], ["O", "8f", 0.1269, 0.3665, 0.0392], ["O", "8f", 0.1336, 0.4155, 0.7617], ["O", "8f", 0.1346, 0.1396, 0.2293], ["O", "8f", 0.1398, 0.0983, 0.5065]], "relaxed_in": "r²SCAN", "starting_structure": "an ordered model of a disordered alloy, made by putting other elements into a structure from the Materials Project or the Crystallography Open Database and relaxing it with the learned potential PET-OMat"}, "ground_state": {"method": "r²SCAN", "program": "our DFT code", "energy_above_hull_meV_per_atom": 19, "magnetic_order": "none"}, "notes_on_the_results": {"notes": ["Charges from +3 to −1 were calculated, in a supercell of 80 atoms whose images lie 10.0 Å apart. There, at one mean-value k-point, away from Γ, VASP relaxed 17 defect structures with PBEsol, and then, with r²SCAN, the best at each charge that the defect held. A relaxation stops, often at its first step in the second functional, once it is predicted to gain under 4 meV more in the first or 8 meV in the second, and that gain is counted. One that runs out of steps may have up to 50 meV left. The size correction (after Kumagai and Oba) uses a static permittivity of 10.8 to 11.0 by axis. Of three sites it is on the one that is lowest at a charge of −1, by 0.11 and 0.11 eV in PBEsol. Its other charges were started only there, and on another site its levels may differ. Of the six sites that O has, only three were calculated.", "VASP then ran HSE06 on five of the defect's structures and on the perfect cell, with the atoms held. Those are the states that were stable in r²SCAN or might become so, and the hybrid hasn't tested any other charge. The valence-band top is the perfect cell's highest level, moved by r²SCAN's step from its k-point to the true top, and the gap of 2.7 eV is HSE06's by our DFT code.", "The study in r²SCAN has these doubts. The closed shell at a charge of +1 came out unstable beside a stable open one, from whose structure it wasn't started. So a lower form or spin of it may have been missed, and its energy and levels aren't settled. That charge may be the lowest in mid-gap, so the energy there isn't settled. The hybrid ran only on its structures, so a level beside a charge of +1 isn't settled here either.", "As the Fermi level rises through the gap, the defect's charge seems to go from +3 to +2, then 0, then −1. (+3/+2) lies 1.25 eV above the valence-band top and 1.41 eV below the conduction-band bottom. (+2/0) isn't settled, and came out 1.41 eV above the valence-band top and 1.25 eV below the conduction-band bottom. It takes more than one electron at once, but there the charge +1 lies 0.09 eV higher, so near that a negative U isn't shown. (0/−1) lies 1.81 eV above the valence-band top and 0.85 eV below the conduction-band bottom.", "Counting from the valence-band top, the study from r²SCAN's energies, in the same gap, has (+3/+2) at 1.15 eV; (+2/0) at 1.29 eV; (0/−1) at 1.91 eV. Not all of that study's levels are settled.", "At a charge of −1, it has 4 In at 2.09 to 2.15 Å, where O had 4 In at 2.14 to 2.21 Å. At a charge of 0, with one unpaired electron and 65% of the atoms' spin on one N, it has 4 In at 2.15 to 2.30 Å, where O had 4 In at 2.14 to 2.21 Å. At a charge of +2, with one unpaired electron and 84% of the atoms' spin on one N and one O, it has 1 O at 1.43 Å and 3 In at 2.27 to 2.40 Å, where O had 4 In at 2.14 to 2.21 Å (of which 1 In is now 3.02 Å away), and lies 0.7 Å off the site, and one O atom has moved 0.9 Å towards the defect's site. At a charge of +3, with two unpaired electrons and 89% of the atoms' spin on one N and one O, it has 1 O at 1.28 Å, where O had 4 In at 2.14 to 2.21 Å (of which 4 In are now 2.34 to 3.09 Å away), and lies 0.8 Å off the site, and one O atom has moved 0.8 Å towards the defect's site.", "At a charge of +3, HSE06 leaves a force of 1.2 eV/Å, net of any in the perfect cell, on an atom, so that state might gain up to some tenths of an eV by relaxing.", "No charge more positive than +3 was calculated, though it may reach one, so a level may be missing. Each charge's spin was chosen in PBEsol, at a k-point that splits degenerate levels, so a higher one may be the true one. Only the nearest neighbours are listed, so longer bonds may be left out.", "HSE06 often makes so wide a gap too narrow, by a few tenths of an eV or, in the widest, by over 2 eV, so levels may lie further from one edge or both than is given, and one just inside the true gap may be missed."]}, "run_times": {"this_property": ["Our DFT code, r²SCAN single point (40 atoms, 24 k-points): 13 s on 4 vCPUs (AMD EPYC).", "Our DFT code, HSE06 single point with band energies (40 atoms, 3×3×3 k-mesh, bands at 3 k-points): 5.2 min on 32 vCPUs (AMD EPYC).", "Our DFT code, r²SCAN single point with band energies (40 atoms, 32 k-points, bands at 4 k-points): 14 s on 16 vCPUs (AMD EPYC).", "Our DFT code, r²SCAN DFPT Γ-point phonons, permittivity and Born charges with their ground state (40 atoms, 3×3×3 k-mesh, further k-points of its own for the field's response): 6.8 min on 16 vCPUs (AMD EPYC).", "pydefect, finite-size charge corrections, 22 runs: 2 to 3 s each on 4 vCPUs (AMD EPYC), summing to 50 s.", "Its runs, timed or not, include those on the perfect crystal, and the semilocal search for the defect's structures."]}}